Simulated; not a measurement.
{"formula": "CuHgPuO5", "space_group": "C2/c", "property": "effective masses", "method": {"name": "r²SCAN without spin–orbit coupling or phonons, as the bare bands' conductivity masses, averaged over each edge's carriers at 300 K", "program": "The DFT code and BoltzTraP2 26.3.1"}, "notes": ["A carrier's mass is the harmonic mean over directions.", "The distance to the next band is the least at one k-point, among the states within 0.1 eV of the edge.", "A density-of-states mass is that of one band with both spins which would hold as many carriers.", "The moments are held in their order, which a real crystal may have lost at 300 K. Another order, even of nearly the same energy, can halve or double a heavy mass.", "In reality an actinide's 5f bands are much changed by spin–orbit coupling and by correlation, which are left out, so the figures for any edge that is made of them are only a rough guide.", "Coordinates of k are in the reciprocal axes of the conventional cell.", "The remaining notes are on the crystal's structure and ground state.", "r²SCAN binds monovalent Cu in oxides too weakly against divalent Cu and the metal, by about 0.1 eV for each Cu atom in our test against measurement. So it makes Cu₂O unstable against CuO and Cu, though the real one is stable.", "A partly filled 5f shell has several states in r²SCAN, and a calculation can end in one that is up to 0.1 eV per atom above the lowest, with another gap and another ranking of the magnetic orders.", "r²SCAN puts the filled 5f levels of plutonium too high and the empty ones too low, so the real gap may be much wider than r²SCAN's, as it was by 1.5 to 2 eV in our tests of three dioxides.", "The ground state's two gaps alone don't show whether spin–orbit coupling has inverted the bands.", "r²SCAN can choose the wrong magnetic order, or give one to a crystal that really has none."], "caution": "Some of these results are doubtful; see the notes after them.", "structure": {"cell": {"a": 6.579, "b": 10.579, "c": 7.539, "beta": 113.32}, "sites": [["Cu", "4e", 0, 0.0414, 0.25], ["Hg", "4e", 0, 0.4369, 0.25], ["Pu", "4c", 0.25, 0.25, 0], ["O", "4e", 0, 0.6767, 0.25], ["O", "8f", 0.0503, 0.1706, 0.0843], ["O", "8f", 0.2514, 0.4311, 0.1612]], "relaxed_in": "r²SCAN", "starting_structure": "a calculated one from the Alexandria database"}, "values": {"electron_mass_mₑ": 3.2, "electron_masses_by_direction_mₑ": {"at 2° from a": 2.1, "along b": 3.7, "at 2° from the normal to the ab plane": 5.0}, "electron_density_of_states_mass_mₑ": 2.8, "effective_density_of_conduction_states_at_300_K_per_cm3": 1.2e+20, "conduction_bottom_at": "near k = (0.53, 0, −0.26)", "distance_to_the_next_conduction_band_of_its_spin_eV": 0.11, "distance_to_the_conduction_bottom_of_the_other_spin_eV": 1.11, "hole_mass_mₑ": 3.7, "hole_masses_by_direction_mₑ": {"along b": 2.4, "at 6° from the normal to the bc plane": 4.8, "at 6° from c": 5.4}, "hole_density_of_states_mass_mₑ": 4.1, "effective_density_of_valence_states_at_300_K_per_cm3": 2.1e+20, "valence_top_at": "near k = (0.33, 0, −0.36)", "distance_to_the_next_valence_band_of_its_spin_eV": 0.07, "distance_to_the_valence_top_of_the_other_spin_eV": 0.49}, "ground_state": {"method": "r²SCAN", "program": "dft", "energy_above_hull_meV_per_atom": 109, "magnetic_order": "ferrimagnetic"}, "notes_on_the_results": {"notes": ["HSE06 puts the conduction bottom near k = (0.33, 1, 0), so the electrons' masses may differ from these.", "HSE06 puts the valence top near k = (0.23, 0, −0.39), so the holes' masses may differ from these.", "The gap of these bands, 0.26 eV, is well under HSE06's, 2.36, so their edges may be other states than the real ones, or have other shapes.", "The real crystal may be a metal, without these band edges.", "The remaining notes are on the crystal's structure and ground state.", "The ground state's moments on plutonium are the spins alone, without the orbital moments that spin–orbit coupling brings. The real moments on plutonium, and their order, may be quite different, or they may vanish."], "on_the_method": {"known_error": "We have no test on magnets or on bands as narrow as its electrons' and holes', whose masses depend strongly on the functional, and whose real carriers often hop as small polarons."}}, "run_times": {"this_property": ["r²SCAN single point with band energies, 7 runs (16 atoms, 180 k-points, spin-polarised): from 84 s (bands at 267 k-points) to 2.2 min (bands at 78 k-points) on 16 vCPUs (Intel Xeon), summing to 12 min.", "BoltzTraP2, band interpolation and Boltzmann transport (16 atoms, 6 bands, 660 irreducible k-points): 36 s on 4 vCPUs (AMD EPYC).", "Together these used 3.3 vCPU-hours."]}}